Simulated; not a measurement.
{"formula": "ZnRhF5", "space_group": "C2/c", "property": "point defect", "of": {"defect": "Li on Zn's site"}, "method": {"name": "DD-RSH-CAM supercell at one k-point, with the atoms held where r²SCAN left them after a search in PBEsol, and corrected for its size", "program": "VASP 6.6.1, with our DFT code for the band gap and the permittivities, and pydefect 0.10.1 for the correction", "known_error": "Four deep acceptors' levels were 0.4 to 1.2 eV deeper than measured."}, "notes": ["Charges from +1 to −1 were calculated, in a supercell of 70 atoms whose images lie 9.7 Å apart. There, at one mean-value k-point, away from Γ, VASP relaxed eight defect structures with PBEsol, and then, with r²SCAN, the best at each charge that the defect held. A relaxation stops, often at its first step in the second functional, once it is predicted to gain under 4 meV more in the first or 8 meV in the second, and that gain is counted. One that runs out of steps may have up to 50 meV left. The size correction (after Kumagai and Oba) uses a static permittivity of 5.1 to 12.5 by axis.", "VASP then ran DD-RSH-CAM on three of the defect's structures and on the perfect cell, with the atoms held. Those are the states that were stable in r²SCAN or might become so, and the hybrid hasn't tested any other charge. The valence-band top is the perfect cell's highest level, moved by r²SCAN's step from its k-point to the true top, and the gap of 6.6 eV is DD-RSH-CAM's by our DFT code. DD-RSH-CAM's share of exact exchange falls from 100% at short range to 31% at long range, which is the inverse of the crystal's electronic permittivity, and is half way between at 0.4 Å. Where a band edge is made of d levels whose shell isn't full, DD-RSH-CAM's gap can be far too wide: by 1 to 3 eV in the monoxides from MnO to NiO (Liu et al., 2020, J. Phys.: Condens. Matter 32, 015502). In our tests it is 0.7 eV too wide in TiO₂, whose shell is empty, and in LiCoO₂, whose cobalt has no moment, it is 6.5 eV where HSE06 gives 4.2.", "Only the nearest neighbours are listed, so longer bonds may be left out.", "The remaining notes are on the crystal's structure and ground state.", "In our tests on compounds of Rh, Ir, Pd, Pt or Au with oxygen or a halogen, the gap in r²SCAN was typically 30 to 50% narrower than HSE06's, which may itself be too wide."], "caution": "Some of these results are doubtful; see the notes after them.", "values": {"host_band_gap_eV": 6.64, "stable_charges": [0, -1], "further_charges_may_be_stable": true, "transition_levels": [{"charges": "0/-1", "above_valence_band_eV": 2.46, "below_conduction_band_eV": 4.18}]}, "structure": {"cell": {"a": 8.333, "b": 6.293, "c": 7.351, "beta": 114.21}, "sites": [["Zn", "4e", 0, 0.4811, 0.25], ["Rh", "4a", 0, 0, 0], ["F", "4e", 0, 0.1179, 0.25], ["F", "8f", -0.035, 0.3059, 0.5337], ["F", "8f", 0.2482, 0.5662, 0.8546]], "relaxed_in": "r²SCAN", "starting_structure": "a calculated one from the Alexandria database"}, "ground_state": {"method": "r²SCAN", "program": "our DFT code", "energy_above_hull_meV_per_atom": 71, "magnetic_order": "none"}, "notes_on_the_results": {"notes": ["As the Fermi level rises through the gap, the defect's charge goes from 0 to −1. (0/−1) lies 2.46 eV above the valence-band top and 4.18 eV below the conduction-band bottom. No positive state was found to be stable in the gap (but no starting structure put a second hole into the first one's distortion).", "Counting from the valence-band top, the study from r²SCAN's energies, in HSE06's gap of 3.2 eV, has (0/−1) at 1.38 eV. That puts (0/−1) 1.85 eV below HSE06's conduction-band bottom. That study's energy at a charge of 0 isn't plain r²SCAN's, whose self-interaction tends to spread a carrier. The trapped hole's energy is taken from its orbital, as calculated in the same structure without that carrier.", "At a charge of −1, it has 5 F at 1.88 to 2.44 Å, where Zn had 5 F at 1.91 to 2.29 Å. At a charge of 0, with one unpaired electron and 81% of the atoms' spin on one Rh, it has 5 F at 1.83 to 2.46 Å, where Zn had 5 F at 1.91 to 2.29 Å.", "At a charge of 0, DD-RSH-CAM leaves a force of 0.8 eV/Å, net of any in the perfect cell, on an atom, so that state might gain up to some tenths of an eV by relaxing. With self-interaction taken out, the study in r²SCAN traps a hole 1.38 eV from the valence-band top, at a charge of 0. Methods can differ by half an eV or more on such a carrier, even on one structure.", "The remaining notes are on the crystal's structure and ground state.", "The crystal's relaxation moved far from the starting structure."]}, "run_times": {"this_property": ["Our DFT code, r²SCAN DFPT permittivity and Born charges with their ground state (14 atoms, 147 k-points, further k-points of its own for the field's response): 83 s on 16 vCPUs (Intel Xeon).", "Our DFT code, RPA@r²SCAN dielectric matrix at one q-point with its ground state (14 atoms, 4 k-points, 733 empty bands, 150 eV screening cutoff): 16 s on 16 vCPUs (Intel Xeon).", "Our DFT code, DD-RSH-CAM single point (14 atoms, 98 k-points): 47 s on 16 vCPUs (AMD EPYC).", "Our DFT code, DD-RSH-CAM's screened stand-in single point with band energies (14 atoms, 98 k-points, bands at 2 k-points): 2.8 min on 16 vCPUs (Intel Xeon).", "Our DFT code, r²SCAN single point (14 atoms, 63 k-points): 5 s on 4 vCPUs (AMD EPYC).", "Our DFT code, HSE06 single point with band energies (14 atoms, 98 k-points, bands at 2 k-points): 72 s on 16 vCPUs (Intel Xeon).", "Our DFT code, r²SCAN single point with band energies (14 atoms, 128 k-points, bands at 4 k-points): 7 s on 4 vCPUs (AMD EPYC).", "Our DFT code, r²SCAN DFPT Γ-point phonons, permittivity and Born charges with their ground state (14 atoms, 147 k-points, further k-points of its own for the field's response): 86 s on 16 vCPUs (Intel Xeon).", "pydefect, finite-size charge corrections, 16 runs: 2 to 3 s each on 4 vCPUs, summing to 41 s.", "Its runs, timed or not, include those on the perfect crystal, and the semilocal search for the defect's structures."]}}